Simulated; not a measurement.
{"formula": "Hg4SeS3", "space_group": "Pmn2_1", "property": "dielectric response", "method": {"name": "r²SCAN perturbation theory for the field, and r²SCAN+rVV10 finite displacements for the vibrations, at 0 K", "program": "dft", "known_error": "In our tests against measurements, in r²SCAN, electronic permittivities were typically 5% off (81 crystals)."}, "notes": ["HSE06, or a U, can also open a gap in a crystal that is really a metal, and an insulator's response then doesn't apply to it.", "The remaining notes are on the crystal's structure and ground state.", "The ground state's two gaps alone don't show whether spin–orbit coupling has inverted the bands."], "caution": "The crystal's structure or ground state is in some doubt; see the notes after the results.", "structure": {"cell": {"a": 8.417, "b": 7.297, "c": 6.884}, "sites": [["Hg", "2a", 0, 0.1611, 0], ["Hg", "2a", 0, 0.8212, 0.4847], ["Hg", "4b", 0.2442, 0.6625, 0.9818], ["Se", "2a", 0, 0.1648, 0.6124], ["S", "2a", 0, 0.8288, 0.1124], ["S", "4b", 0.2486, 0.3342, 0.1105]], "relaxed_in": "r²SCAN+rVV10", "starting_structure": "a calculated one from the Alexandria database"}, "values": {"static_permittivity": null, "electronic_permittivity": null, "ionic_permittivity": null, "refractive_index": null, "principal_refractive_indices": null, "birefringence": null, "reflectance_below_the_gap": null, "electronic_polarisability_Å3_per_formula_unit": null, "static_permittivity_tensor": null, "electronic_permittivity_tensor": null, "born_charges_e": null, "infrared_active_frequencies_cm-1": null, "permittivity_that_each_adds": null, "other_optical_frequencies_cm-1": null, "highest_polar_longitudinal_frequency_cm-1": null}, "ground_state": {"method": "r²SCAN+rVV10", "program": "dft", "energy_above_hull_meV_per_atom": 42, "magnetic_order": "none"}, "notes_on_the_results": {"notes": ["No permittivity is given. In r²SCAN+rVV10 the crystal has no gap, so it screens a steady field completely.", "The crystal has no gap in r²SCAN+rVV10, and a separate run found one of 0.30 eV in HSE06. Band gap in HSE06, with spin–orbit coupling: 0.28 eV, against 0.30 eV without it.", "The remaining notes are on the crystal's structure and ground state.", "The ground state's bands, in r²SCAN+rVV10, touch or overlap only slightly, and that functional can close a real gap."]}}